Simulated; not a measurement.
{"material": "amorphous TiO₂", "defect": "Zr in place of Ti", "method": "These results are calculated by density functional theory, in the hybrid HSE06 unless a key names another functional. The film is modelled by 6 periodic cells, with no surface, which were chosen from 8 for a low energy and a wide gap. First the learned potential PET-MAD-S 1.6 quenched them from the melt at about 50 K/ps, with springs to keep hot anions from pairing. r²SCAN then aged each by keeping whichever of over 100 local disturbances lowered it, and r²SCAN+rVV10 relaxed it to zero stress. Plain r²SCAN then relaxed its atoms once more. Each site is a random Ti atom of a cell. The film only relaxes about the defect, and isn't melted or annealed with it, so an impurity that was there during growth may be bonded otherwise. Our plane-wave PAW DFT code relaxed each charge at fixed volume and spin, first in r²SCAN (500 eV) from distorted starts and from the neighbouring charges' structures, and then in HSE06 (450 eV) from the best of those, at Γ. Spin–orbit coupling and zero-point motion are left out. Charged cells have Kumagai and Oba's correction, and vertical levels that of Gake et al., both in our own code, with the film's dielectric constants from perturbation theory in r²SCAN, at Γ in one to three of its cells.", "known_error": "In our tests, mostly on vacancies, H and main-group guests in oxides and nitrides, a site's thermodynamic level in HSE06 moved by 0.05 eV in VASP at the same structures (root mean square), by 0.2 in a cell four times as large, and by 0.2 with 60% more starts, which moved a mean of six sites by 0.1. Most hardly moved, and a few by 1 eV or more. Those starts moved HSE06's vertical levels by 0.4 eV, and formation energies in both HSE06 and r²SCAN by 0.2, apart from two sites in Si₃N₄. Where we compared them, HSE06's gaps of such cells lay from about 1.5 eV under measured ones (SiO₂ and AlN) to about 1 over (Nb₂O₅), so whether a level near an edge is in a real film's gap isn't settled.", "check_against_measurements": "In HSE06, eleven vertical levels in amorphous oxides were 0.9 eV from measured absorption, photoemission and detrapping energies (root mean square), which misses our bar of 0.6, though an absorption also has the attraction that these leave out. The error in a change was 1.2 eV, against 2.1 for predicting none. HSE06's thermodynamic levels in two silicate glasses failed against redox potentials in melts: under 80% of pairs were in order, and changes were worse than predicting none. A melt compensates each charge and these cells don't, and the errors follow the defect's charge, by about 1 eV for each unit.", "definitions": "A level is the Fermi level at which two relaxed charges are equal in energy, whatever barrier lies between them. A vertical level keeps the atoms of its first charge, and has no attraction between electron and hole. Each method's edges are its own highest filled and lowest empty levels of the same cell with nothing added. They can be tail states, and they and the film's own traps can lie on the miscoordinated atoms that a fast quench leaves. U is the level at which a charge gains an electron less that at which it loses one. It is given only at sites where every carrier is on or beside the defect, and the spin on the Zr changes in both steps with no bond between anions made or broken, so its mean needn't be the difference of the mean levels. A carrier counts as spread if under about half of it lies in a sphere of 15 atoms' volume. So small a cell can't hold a shallow, hydrogen-like state. A state with no unpaired electron is spin-restricted. Each method has its own state of each charge, which is the lowest that it found, except that one with a spread carrier has to be 0.7 eV lower to count, and one with a carrier trapped elsewhere 0.5 eV. Charges that weren't tried can be lower, as the film itself can trap further carriers. A bond is any contact within 0.45 Å of the covalent radii's sum that no third atom bridges at over 80°. Formation energies have the Fermi level at the method's own valence edge, and exchange atoms with ω-Zr and ω-Ti. They leave out what the glass itself gained, where undoing the defect shows a gain. If the Zr held all the change, its formal valence would be the charge plus 4. An atom's spin or share is that in its Voronoi cell.", "charges_tried": ["+1", "0", "−1"], "site": "2 of 6", "place_angstrom": [0.75, 10.3, 6.89], "bonds_of_the_Ti_that_was_there_in_r2scan": "O at 1.70, O at 1.93, O at 1.99, O at 2.07, O at 2.08, O at 2.24 Å", "the_host_cells_atoms_by_number_of_bonds_in_r2scan": {"O": {"2": 16, "3": 46, "4": 10}, "Ti": {"5": 8, "6": 26, "7": 2}}, "structure_before_relaxing_made_from_the_r2scan_host": {"lattice_angstrom": [[10.793, -0.065, -0.27], [-0.067, 10.968, -0.284], [-0.276, -0.288, 10.715]], "positions_angstrom": {"O1": [7.68, 6.9, 1.8], "O2": [7.91, 8.21, 5.47], "O3": [10.62, 1.47, -0.19], "O4": [2.48, 8.18, 9.56], "O5": [7.06, 0.1, 5.81], "O6": [9.34, 9.24, 10.44], "O7": [0.48, 2.34, 2.52], "O8": [8.64, 2.74, 4.87], "O9": [9.69, 10.28, 5.7], "O10": [10.11, 0.92, 4.14], "O11": [2.57, 9.88, 7.36], "O12": [8.84, 8.46, 7.78], "O13": [8.07, 4.98, 10.7], "O14": [4.33, 8.24, 6.93], "O15": [4.32, 9.82, 9.29], "O16": [4.97, 2.05, 4.67], "O17": [9.86, 8.01, 3.84], "O18": [8.25, 10.81, 8.24], "O19": [2.88, 0.3, 4.16], "O20": [3.62, 3.24, 7.32], "O21": [2.43, 6.11, 8.13], "O22": [8.29, 9.58, 2.93], "O23": [10.29, 6.23, 5.7], "O24": [3.7, 8.66, 4.06], "O25": [3.19, 6.56, 1.28], "O26": [7.42, 1.4, 3.32], "O27": [0.3, 3.58, 5.52], "O28": [8.16, 3.48, 1.76], "O29": [2.38, 2.29, 10.95], "O30": [8.43, 4.74, 6.47], "O31": [6.6, 2.62, 6.76], "O32": [1.12, 6.57, 0.01], "O33": [5.7, 4.17, 8.3], "O34": [7.05, 7.51, 9.61], "O35": [1.03, 5.68, 3.93], "O36": [1.36, 1.11, 6.26], "O37": [6.39, 9.19, 7.71], "O38": [5.96, 7.65, 3.84], "O39": [5.81, 10.2, 2.46], "O40": [5.01, 2.38, 9.98], "O41": [9.69, 2.17, 7.36], "O42": [9.18, 0.67, 1.75], "O43": [7.97, 2.4, 9.58], "O44": [7.0, 10.34, -0.1], "O45": [4.77, 6.48, 9.31], "O46": [5.75, 0.61, 8.55], "O47": [2.72, 3.16, 4.46], "O48": [0.59, 8.34, 7.14], "O49": [8.39, 5.83, 3.86], "O50": [1.73, 4.38, 1.92], "O51": [5.93, 4.85, 0.42], "O52": [4.22, 0.58, 0.74], "O53": [0.42, 10.17, 2.49], "O54": [2.4, 7.18, 5.72], "O55": [1.58, -0.3, 0.36], "O56": [0.13, 0.1, 8.54], "O57": [4.55, 3.57, 2.22], "O58": [5.46, 7.79, 1.02], "O59": [10.3, 5.99, 1.4], "O60": [1.02, 9.45, 4.84], "O61": [9.71, 6.04, 8.53], "O62": [3.93, 5.65, 4.1], "O63": [3.25, 9.34, 1.69], "O64": [4.84, 5.87, 6.65], "O65": [3.21, 4.57, 9.9], "O66": [4.19, 0.79, 6.79], "O67": [9.92, 4.03, 3.16], "O68": [1.45, 7.81, 3.03], "O69": [10.62, 3.69, 10.07], "O70": [6.11, 4.32, 4.86], "O71": [7.11, 6.44, 7.26], "O72": [6.73, 1.64, 0.95], "Ti73": [6.8, 1.71, 5.08], "Ti74": [9.37, 1.26, 8.88], "Ti75": [3.12, 1.49, 5.43], "Ti76": [2.88, 6.72, -0.52], "Ti77": [1.0, 2.9, 0.78], "Ti78": [0.69, 7.38, 4.84], "Ti79": [9.46, 4.66, 4.98], "Ti80": [4.55, 10.14, 7.52], "Ti81": [5.34, 11.38, 10.14], "Ti82": [3.88, 4.9, 8.06], "Ti83": [4.17, 7.09, 5.09], "Ti84": [10.0, 9.93, 3.7], "Ti85": [7.85, 7.73, 3.62], "Ti86": [5.73, 7.37, 8.01], "Ti87": [4.15, 3.65, 0.41], "Ti88": [9.19, 2.19, 3.0], "Ti89": [4.51, 3.84, 3.96], "Ti90": [1.5, 6.31, 1.97], "Ti91": [8.02, 9.75, 6.44], "Ti92": [6.54, 4.63, 6.6], "Ti93": [3.15, 10.07, -0.01], "Ti94": [9.02, 6.75, 7.08], "Ti95": [10.62, 10.78, 0.53], "Ti96": [1.13, 3.84, 3.64], "Ti97": [7.22, 3.37, 0.14], "Ti98": [9.9, 5.3, 10.18], "Ti99": [4.94, 8.68, 2.54], "Ti100": [7.38, 0.04, 2.01], "Ti101": [5.18, 2.3, 7.91], "Ti102": [2.29, 7.95, 7.55], "Ti103": [6.54, 6.63, 0.21], "Ti104": [10.45, 1.89, 5.76], "Ti105": [2.18, 9.62, 3.31], "Ti106": [7.88, 9.18, 9.34], "Ti107": [8.73, 5.3, 2.02], "Zr108": [0.75, 10.3, 6.89]}}, "gap_in_hse06_ev": 4.27, "gap_in_r2scan_ev": 3.01, "levels": [{"charges": "+1/0", "above_valence_edge_in_hse06_ev": 1.15, "below_conduction_edge_in_hse06_ev": 3.12, "above_valence_edge_in_r2scan_ev": 0.54, "notes_on_hse06": ["Here the spin changes on the atoms beside the Zr, and hardly on the Zr itself."]}, {"charges": "0/−1", "above_valence_edge_in_hse06_ev": 3.56, "below_conduction_edge_in_hse06_ev": 0.71, "above_valence_edge_in_r2scan_ev": 2.85, "notes_on_hse06": ["Here a carrier lies mainly on the film's atoms beyond the defect's first neighbours at charge −1, in a trap that the film has anyway or that the defect made."]}], "vertical_levels": [{"from_charge": "+1", "to_charge": "0", "above_valence_edge_in_hse06_ev": 2.77, "below_conduction_edge_in_hse06_ev": 1.5}], "states_in_hse06": [{"charge": "+1", "unpaired_electrons": 1, "carriers": "on or beside the defect", "lowest_of_the_charges_tried_at_fermi_levels": "below 1.15 eV", "formation_energy_in_r2scan_ev": -1.14, "correction_included_in_hse06_ev": 0.14, "bonds_of_the_added_Zr": "O at 2.01, O at 2.04, O at 2.07, O at 2.11, O at 2.12, O at 2.15 Å", "atoms_with_most_spin": [{"atom": "O56", "spin": 0.72, "from_the_added_atom_angstrom": 2.0, "bonds": "Ti at 2.04, Zr at 2.04 Å"}, {"atom": "O18", "spin": 0.28, "from_the_added_atom_angstrom": 3.7, "bonds": "Ti at 1.84, Ti at 2.05, Ti at 2.15 Å"}], "unpaired_electrons_tried_in_either_method": [1], "starts": {"HSE06": 3, "r²SCAN": 11}, "largest_force_ev_per_angstrom": 0.024, "relaxed_positions_of_atoms_that_moved_over_0.15_angstrom": {"O48": [0.69, 8.2, 7.04], "O56": [-0.19, -0.07, 8.75]}}, {"charge": "0", "unpaired_electrons": 0, "lowest_of_the_charges_tried_at_fermi_levels": "above 1.15 eV and below 3.56 eV", "formation_energy_in_r2scan_ev": -0.6, "bonds_of_the_added_Zr": "O at 1.89, O at 2.03, O at 2.09, O at 2.15, O at 2.15, O at 2.24 Å", "unpaired_electrons_tried_in_either_method": [0], "starts": {"HSE06": 1, "r²SCAN": 12}, "largest_force_ev_per_angstrom": 0.036, "relaxed_positions_of_atoms_that_moved_over_0.15_angstrom": {"O56": [0.08, 0.2, 8.68]}}, {"charge": "−1", "unpaired_electrons": 1, "carriers": "some trapped elsewhere in the film", "lowest_of_the_charges_tried_at_fermi_levels": "above 3.56 eV", "formation_energy_in_r2scan_ev": 2.25, "correction_included_in_hse06_ev": -0.06, "bonds_of_the_added_Zr": "O at 1.89, O at 2.04, O at 2.08, O at 2.13, O at 2.17, O at 2.26 Å", "atoms_with_most_spin": [{"atom": "Ti88", "spin": 0.74, "from_the_added_atom_angstrom": 5.4, "bonds": "O at 2.03, O at 2.04, O at 2.05, O at 2.05, O at 2.08, O at 2.09, O at 2.18 Å"}], "other_minima": [{"uncorrected_energy_over_this_in_hse06_ev": 0.31, "unpaired_electrons": 1}], "unpaired_electrons_tried_in_either_method": [1], "starts": {"HSE06": 2, "r²SCAN": 9}, "largest_force_ev_per_angstrom": 0.023, "relaxed_positions_of_atoms_that_moved_over_0.15_angstrom": {"O48": [0.65, 8.3, 7.35], "O56": [0.11, 0.24, 8.68], "Ti104": [10.38, 2.0, 5.69]}}]}